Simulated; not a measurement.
{"formula": "Sr2ScTiO6", "space_group": "C2/m", "property": "electric field gradients and quadrupole couplings", "method": {"name": "r²SCAN", "program": "dft", "known_error": "In our tests on 74 crystals, none a known magnet or with a U, 83 quadrupole couplings lay typically 10% from the measured ones, but small ones can be far off, and in four salts with nearly degenerate d orbitals Fe's Mössbauer splittings were mostly 1.6 to 3 times too large."}, "notes": ["The gradients are for atoms at rest. Vzz is the tensor's principal value of largest size. A coupling is the size of eQVzz/h, for the isotope's tabulated quadrupole moment Q (Stone, IAEA, INDC(NDS)-0833, 2021). A site's number counts its element's sites in the structure's order.", "The gradients are those of the magnetic state, whose order, uneven filling of the orbitals or slight distortion can give a site a gradient or an asymmetry that the structure's symmetry forbids. Where it makes a site's atoms differ, the largest is given. An NQR line leaves out the hyperfine field of that order, which would split it.", "The remaining notes are on the crystal's structure and ground state.", "r²SCAN can give a metal moments that are too large, or that the real one lacks, and can choose the wrong order."], "caution": "Some of these results are doubtful; see the notes after them.", "values": {"sites": {"Sr": {"Vzz_1e21_V_per_m2": -1.44, "asymmetry": 0.39, "isotope": "87Sr", "quadrupole_coupling_size_MHz": 10.6, "highest_NQR_line_MHz": 1.75}, "Sc": {"Vzz_1e21_V_per_m2": -0.27, "asymmetry": 0.41, "Vzz_axis": "at 45° to its shortest bond (to O)", "isotope": "45Sc", "quadrupole_coupling_size_MHz": 1.46, "highest_NQR_line_MHz": 0.308}, "Ti": {"Vzz_1e21_V_per_m2": -0.21, "asymmetry": 0.57, "isotope": "49Ti", "quadrupole_coupling_size_MHz": 1.28, "highest_NQR_line_MHz": 0.265}, "O1": {"Vzz_1e21_V_per_m2": -2.27, "asymmetry": 0.32, "isotope": "17O", "quadrupole_coupling_size_MHz": 1.41, "highest_NQR_line_MHz": 0.414}, "O2": {"Vzz_1e21_V_per_m2": -2.41, "asymmetry": 0.07, "isotope": "17O", "quadrupole_coupling_size_MHz": 1.49, "highest_NQR_line_MHz": 0.448}}}, "structure": {"cell": {"a": 9.79, "b": 5.649, "c": 5.671, "beta": 125.34}, "sites": [["Sr", "4i", 0.2497, 0, 0.7479], ["Sc", "2a", 0, 0, 0], ["Ti", "2d", 0, 0.5, 0.5], ["O", "4i", 0.2579, 0, 0.2162], ["O", "8j", 0.0216, 0.2574, 0.2797]], "relaxed_in": "r²SCAN", "starting_structure": "a calculated one from the Alexandria database"}, "ground_state": {"method": "r²SCAN", "program": "dft", "energy_above_hull_meV_per_atom": 60, "magnetic_order": "ferromagnetic"}, "notes_on_the_results": {"notes": ["At Sr, Ti, O1 and O2, a coarser mesh of k-points may change the gradient by up to a quarter, or by 0.04 × 10²¹ V/m² where it is small.", "The remaining notes are on the crystal's structure and ground state.", "The crystal's carriers and moments are those of holes in its anions' p bands. A functional without exact exchange spreads such holes too far, and so can a hybrid on the same symmetric structure. A real crystal would probably trap them, on single anions or in bonds between two, and not be a magnetic metal."]}, "run_times": {"this_property": ["r²SCAN single point with electric field gradients, 2 runs (10 atoms, spin-polarised): 46 s (11×11×11 k-mesh) and 1.9 min (15×15×15 k-mesh) on 16 vCPUs (AMD EPYC)."]}}